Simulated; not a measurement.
{"formula": "CsZnFe2Cl8", "space_group": "C2/m", "property": "band gap", "method": {"name": "HSE06, without phonons or spin–orbit coupling", "program": "The DFT code, with its own PAW data", "known_error": "In our tests on 44 magnetic insulators of 3d metals, HSE06 missed the measured gap, mostly an edge of absorption, by 0.7 eV on average, and was usually too wide."}, "notes": ["HSE06 can hold up moments and open a false gap in a compound that is really a metal, as many with one d electron or a mixed valence are.", "The remaining notes are on the crystal's structure and ground state.", "r²SCAN+U+rVV10 can choose the wrong magnetic order, or give one to a crystal that really has none."], "caution": "The crystal's structure or ground state is in some doubt; see the notes after the results.", "values": {"band_gap_eV": 0.39, "gap_type": null, "least_direct_gap_eV": null, "sizes_of_the_largest_moments_within_atomic_spheres_μB": {"Fe": 4.06, "Cl": 0.19}}, "structure": {"cell": {"a": 10.184, "b": 6.981, "c": 9.43, "beta": 101.82}, "sites": [["Cs", "2a", 0, 0, 0], ["Zn", "2c", 0, 0, 0.5], ["Fe", "4i", 0.3971, 0, 0.6995], ["Cl", "4i", 0.2356, 0, 0.494], ["Cl", "4i", 0.3267, 0, 0.9073], ["Cl", "8j", 0.0384, 0.2473, 0.6924]], "relaxed_in": "r²SCAN+U+rVV10 (U = 2.5 eV on Fe)", "starting_structure": "a calculated one from the Alexandria database"}, "ground_state": {"method": "r²SCAN+U+rVV10", "program": "dft", "energy_above_hull_meV_per_atom": 101, "band_gap_eV": 0.0, "magnetic_order": "ferromagnetic", "kind_of_order_is_decided_in_this_method": false}, "notes_on_the_results": {"notes": ["By itself the majority spin has a gap of 4.72 eV, and the minority spin one of 0.39.", "The band edges were sought over the whole zone, but the least direct gap wasn't.", "HSE06's state is the lowest that the DFT code found in a search among other orbitals, spin states and valences, in the ground state's cell and magnetic order.", "It lies 4.8 meV per atom below the state that HSE06 reaches without a search, which has no gap.", "Atoms of Fe whose moments are alike in size in r²SCAN+U+rVV10, at about 3.71 μB, have from 3.54 to 4.06 μB in it.", "Its electrons have less symmetry than the structure, which wasn't relaxed in that state.", "A distortion would probably widen the gap.", "The search can miss a lower state, and doesn't try orders of the charges or orbitals that need a larger cell.", "The gap is from a k-mesh of 48 points, and changes by under 1% on one of 144.", "The remaining notes are on the crystal's structure and ground state.", "The magnetic order is undecided, since the lowest states are too close to rank with confidence.", "The ground state's Fermi level lies about 0.1 eV above a gap of about 1.2 eV, with 1 electron between them for every 12 atoms, and about 0.1 eV below a gap of about 1.4 eV, with 1 hole between them for every 12 atoms.", "The crystal comes out as a metal with its U, which suits insulators: a U favours moments, and an order of charges or orbitals that would open a gap can be missed."]}, "run_times": {"this_property": ["HSE06 single point (12 atoms, 48 k-points, spin-polarised): 46 s on 16 vCPUs (Intel Xeon).", "HSE06 search for a lower state of the electrons (12 atoms, 48 k-points, spin-polarised): 18 min on 16 vCPUs (Intel Xeon).", "HSE06 single point with a search for the band edges (12 atoms, 48 k-points, spin-polarised): 1.7 min on 16 vCPUs (Intel Xeon).", "HSE06 single point with a search for the band edges, on a denser k-mesh (12 atoms, 144 k-points, spin-polarised): 4.1 min on 16 vCPUs (Intel Xeon).", "Together these used 6.5 vCPU-hours."]}}